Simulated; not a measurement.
{"formula": "VCuZn6", "space_group": "Amm2", "property": "plasma frequency and Fermi velocity", "method": {"name": "r²SCAN", "program": "The DFT code and BoltzTraP2 26.3.1", "known_error": "In our tests on 28 metals, its plasma frequencies missed the measured ones by 13% in the median and were mostly too high, most of all in the magnets Fe and FeSn, at 1.7 and 2.6 times the measured."}, "notes": ["BoltzTraP2 interpolated the bands from 1106 irreducible k-points. The sums over the Fermi surface are at 300 K, without spin–orbit coupling. The plasma frequency is Drude's, unscreened. All electrons are taken to have one mean free path λ, which isn't calculated. Correlations that make electrons heavier are left out.", "These are the figures of the magnetic order that is given, and can change much with that order.", "The remaining notes are on the crystal's structure and ground state.", "r²SCAN can give a metal moments that are too large, or that the real one lacks, and can choose the wrong order."], "structure": {"cell": {"a": 4.178, "b": 5.868, "c": 9}, "sites": [["V", "2a", 0, 0, 0], ["Cu", "2b", 0.5, 0, 0.2713], ["Zn", "2a", 0, 0, 0.4617], ["Zn", "2b", 0.5, 0, 0.812], ["Zn", "4d", 0, 0.231, 0.7335], ["Zn", "4e", 0.5, 0.228, 0.5431]], "relaxed_in": "r²SCAN", "starting_structure": "a calculated one from the Alexandria database"}, "values": {"plasma_frequency_eV": 3.05, "rms_fermi_velocity_1e5_m_per_s": 4.24, "resistivity_times_mean_free_path_1e-16_ohm_m2": 24.4, "lowest_plasma_frequency_eV": 2.75, "highest_plasma_frequency_eV": 3.53, "resistivity_times_mean_free_path_along_best_axis_1e-16_ohm_m2": 19.1, "resistivity_times_mean_free_path_along_worst_axis_1e-16_ohm_m2": 32.9}, "ground_state": {"method": "r²SCAN", "program": "dft", "energy_above_hull_meV_per_atom": 68, "magnetic_order": "antiferromagnetic"}, "notes_on_the_results": {"notes": ["The plasma frequency is 3.53 eV along b, 2.81 along a and 2.75 along c, with a root mean square of 3.05. On their own k-mesh, these sums have 0.27 states per eV and atom at the Fermi level.", "The resistivity times λ is 19.1 × 10⁻¹⁶ Ω m² along b, 24.8 along a and 32.9 along c, with a harmonic mean of 24.4."]}, "run_times": {"this_property": ["r²SCAN single point with band energies, 8 runs (16 atoms, 384 k-points, spin-polarised): from 58 s (bands at 163 k-points) to 5.2 min (bands at 407 k-points) on 16 vCPUs, summing to 20 min.", "BoltzTraP2, band interpolation and Boltzmann transport, 4 runs (16 atoms, 10 bands): from 3 s (71 irreducible k-points) to 7 s (1,106 irreducible k-points) on 4 vCPUs (AMD EPYC), summing to 17 s.", "Together these used 5.3 vCPU-hours."]}}